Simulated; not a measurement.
{"formula": "K2S2O7", "space_group": "C2/c", "property": "orbital make-up of the electronic states", "method": {"name": "r²SCAN, with Löwdin's projections of the states", "program": "our DFT code", "known_error": "In our tests on 61 crystals, our DFT code and VASP agreed within 0.05 eV on a centre and 1 point on a share nine times in ten, but another choice of orbitals often changes a share by 10 to 60% of itself, and typically moves a centre by 0.1 eV, or by 0.3 for an early metal's d and 0.7 for a metal's p."}, "notes": ["Our DFT code projects the states on free atoms' orbitals, made orthogonal by Löwdin's method, and our own script averages over energy, so counts and shares are approximate.", "A shell's centre is the mean energy of the middle 80% of its filled states, over all its element's atoms, and its marks are the means around their 10% and 90% points. Its count includes its share of the bonds, so a formally empty shell has one too.", "Energies are from the valence-band top, and states are counted down to −12 eV, or −17 for K 3p. A shell may have gaps between its marks, so its centre is a mean and needn't be a level. Weight in a distant band can pull a mark far out, and the centre too.", "The shares of the highest filled and the lowest empty state are means over any states that are degenerate with them. Those within 0.3 eV can differ, since a flatter band nearby can outweigh that state.", "The remaining notes are on the crystal's structure and ground state.", "The gap in r²SCAN is typically 20 to 30% too narrow, by our tests."], "caution": "Some of these results are doubtful; see the notes after them.", "structure": {"cell": {"a": 12.313, "b": 7.302, "c": 7.287, "beta": 93.51}, "sites": [["K", "8f", 0.1469, 0.1479, 0.3567], ["S", "8f", 0.1026, 0.3188, 0.8608], ["O", "4e", 0, 0.5757, 0.25], ["O", "8f", 0.0568, 0.2108, 0.0045], ["O", "8f", 0.1525, 0.2056, 0.725], ["O", "8f", 0.1681, 0.473, 0.9238]], "relaxed_in": "r²SCAN", "starting_structure": "a calculated one from the Materials Project"}, "values": {"filled_shells": {"K 3p": {"electrons_per_atom": 6.0, "centre_eV": -10.64, "lower_mark_eV": -10.9, "upper_mark_eV": -10.5}, "S 3p": {"electrons_per_atom": 1.3, "centre_eV": -6.05, "lower_mark_eV": -10.6, "upper_mark_eV": -3.4}, "O 2p": {"electrons_per_atom": 4.9, "centre_eV": -2.64, "lower_mark_eV": -6.6, "upper_mark_eV": -0.3}}, "shares_within_0.3_eV_of_the_valence_band_top_percent": {"O 2p": 99, "the rest": 1}, "shares_within_0.3_eV_of_the_conduction_band_bottom_percent": {"O 2p": 12, "S 3p": 3, "the rest": 85}, "shares_of_the_highest_filled_state_percent": {"O 2p": 99, "the rest": 1}, "shares_of_the_lowest_empty_state_percent": {"O 2p": 10, "S 3p": 2, "the rest": 88}}, "ground_state": {"method": "r²SCAN", "program": "our DFT code", "energy_above_hull_meV_per_atom": 0, "magnetic_order": "none"}, "notes_on_the_results": {"notes": ["What a shell has below the lowest energy that is counted, as in the 2s bands of N, O and F, is left out, so its count can be short. That limit may run through a band here, so the marks and centres of S 3p may depend on it.", "The highest energy at which K 3p holds most of the states is −10.38 eV, and the next band begins 2.25 eV above that.", "The rest of the states lies in shells that aren't named, such as most elements' outer s, or in no orbital, as between the atoms. At the conduction-band bottom it is so large that the named shells are a poor description. Most metals' empty p shells aren't projected on, so their neighbours' counts and shares take in part of that weight."]}, "run_times": {"this_property": ["Our DFT code, r²SCAN single point with density of states (22 atoms, 4×4×4 k-mesh, 648-point k-mesh for the density of states): 45 s on 16 vCPUs (AMD EPYC)."]}}